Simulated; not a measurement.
{"material": "amorphous SiO₂/largely crystalline HfO₂ with an oxide layer of 75% In and 25% Ca", "family": "dipole layers between amorphous silica and largely crystalline hafnia", "design": {"dopant": "Ca", "codopant": "In", "share": 75}, "added_cations_1e14_per_cm2": {"Ca": 1.81, "In": 5.44}, "method": "Learned potentials made this structure. NEP89 quenched the two films, and PET-MAD relaxed them, and then, with every mass set to 25 u, melted the middle of the stack at 5000 K, held it at 3200 K for 4.5 ps, cooled it to 1400 K in 9 ps and then to 100 K, and relaxed it. r²SCAN at 500 eV (PAW, Γ point, dipole correction) then relaxed it for up to 12 steps, towards 0.12 eV/Å. Atoms tagged 0 stayed where the potentials put them, and those tagged 2 moved as one body. The undoped stacks' and crystalline oxides' values were calculated beforehand in the DFT code, with the same PAW files. A threshold shift is the vacuum step of a blank, which is the same stack with a layer of HfO₂, less this stack's.", "check_against_measurements": "This method missed its check: for six elements, differences between mean shifts were 0.32 V off, where 0.25 was allowed and predicting no change gives 0.44. That supports a large change's direction, and not its size. The other quantities are unchecked. No measured shift was compared for Ca. No measured shift was compared for In.", "limits": "There is no silicon channel, gate metal or fixed charge, and the layer was put at the interface by hand. The potentials have no explicit long-range electrostatics. PET-MAD's energies favour large dipoles more than r²SCAN's do, so it probably exaggerates differences between layers. The slab's free faces can set its gap. The melt's height is fixed by an assumed volume for each oxide, which the added thickness mostly repeats.", "note": "This is one small glass. Its step scatters from glass to glass by 0.6 to 1.2 V, depending on the layer, so only the mean of many is a prediction. A state's shares are as the DFT code divides it among the atoms, and another division would give other shares.", "zero_of_the_shifts": "The blank only adds HfO₂ to HfO₂, which should shift nothing, yet its vacuum step lies 0.26 ± 0.05 V from that of the stack with no layer, for an unknown cause. So the zero of these shifts is unsure by about that much, and those from the blank were mostly more negative than the measured ones.", "threshold_shift_of_all_cells_V": {"mean": -0.485, "standard_error": 0.079, "cells": 127, "mean_from_the_stack_with_no_layer": -0.219}, "r2SCAN": {"vacuum_step_hafnia_less_silica_eV": -0.875, "slab_gap_eV": 3.306, "highest_filled_state_shares": {"Si": 0.0, "O": 0.95, "Hf": 0.05, "Ca": 0.0, "In": 0.0}, "lowest_empty_state_shares": {"Si": 0.01, "O": 0.56, "Hf": 0.14, "Ca": 0.01, "In": 0.28}, "threshold_shift_V": -0.651, "largest_force_left_eV_per_angstrom": 0.077, "dopants": {"Ca": {"effective_coordination_number": 6.65, "oxygen_bond_angstrom": 2.479, "share_of_its_oxygens_on_Si": 0.2, "share_of_its_oxygens_on_Hf": 0.8}, "In": {"effective_coordination_number": 4.88, "oxygen_bond_angstrom": 2.137, "share_of_its_oxygens_on_Si": 0.25, "share_of_its_oxygens_on_Hf": 0.86}}, "Si_O_Si_bridges": 44, "oxygens_on_one_Si": 8, "O_O_bonds": 0}, "structure_from_the_learned_potentials": {"cell_angstrom": [10.5, 10.5, 29.0], "elements": "Si Si O O Si O Si O Si Si O O O O O O Si O O Si O O Si O O O O O Si O O O O Si O O Si Si O O Si O Si Si O O Si Si O O O O O O Si O O O O O O O Si O O Si O Si Si O O Si O O O Hf Hf O Hf Hf O Hf Hf O O O O O O Hf O O O O O O O O O Hf Hf O O O Hf Hf O O O Hf O O O O Hf O Hf O O Hf Hf O Hf Hf Hf Hf O O O O O Hf O Hf O O O O O Hf O O O Hf Ca In O O In O O In O O O O In O O In In O Ca", "tags": "1010111100011110001000011011000000011001111000111010100111000110000100011122122211121221221112212221211211121222212111221211212111222211212111221111111111111111111", "positions_angstrom": [[1.278, 4.32, 11.762], [3.743, 7.962, 6.23], [9.842, 7.484, 13.407], [6.683, 7.696, 8.125], [9.95, 6.465, 12.122], [1.207, 7.887, 9.524], [7.928, 9.693, 11.046], [2.735, 5.642, 9.335], [7.82, 4.75, 7.283], [2.595, 2.684, 7.559], [5.491, 1.182, 6.396], [0.034, 1.473, 10.982], [4.201, 6.59, 15.594], [5.06, 10.443, 13.388], [6.685, 9.759, 9.996], [7.615, 5.301, 8.801], [2.109, 6.927, 8.539], [10.08, 1.79, 8.396], [6.278, 6.565, 10.619], [6.416, 6.373, 9.009], [4.412, 10.348, 8.358], [3.906, 3.559, 7.878], [4.159, 0.345, 6.822], [8.141, 0.644, 11.744], [4.526, 7.563, 12.297], [9.396, 4.462, 7.12], [5.189, 4.999, 12.589], [4.541, 0.545, 10.778], [6.806, 7.455, 6.513], [1.114, 6.364, 7.407], [6.284, 1.548, 8.893], [2.072, 2.208, 8.996], [2.573, 7.153, 5.378], [4.028, 4.717, 8.999], [5.128, 5.672, 8.346], [0.624, 3.788, 10.359], [10.083, 8.132, 9.655], [6.64, 1.864, 7.327], [7.368, 5.939, 6.258], [6.727, 6.588, 13.47], [9.534, 1.297, 12.27], [9.032, 5.177, 12.549], [9.528, 3.937, 13.459], [9.496, 8.738, 6.585], [3.752, 9.564, 5.93], [1.523, 3.654, 6.886], [4.261, 0.865, 12.337], [0.554, 2.278, 9.656], [4.668, 3.983, 10.28], [0.493, 5.216, 5.19], [7.612, 8.684, 12.248], [6.892, 3.44, 7.05], [2.814, 3.987, 12.024], [9.544, 8.254, 8.146], [1.056, 6.641, 5.815], [9.521, 6.955, 10.642], [2.694, 0.882, 12.646], [9.401, 9.431, 10.356], [3.296, 7.754, 7.794], [2.926, 1.389, 6.669], [8.011, 1.134, 6.93], [8.749, 2.606, 12.978], [4.388, 3.791, 11.846], [10.473, 7.84, 5.633], [5.292, 7.533, 5.897], [9.605, 1.288, 6.902], [10.063, 10.273, 6.52], [5.49, 0.269, 9.521], [0.107, 3.94, 6.182], [7.954, 8.522, 6.043], [10.096, 2.412, 5.793], [5.736, 6.554, 12.146], [0.622, 5.788, 20.053], [5.879, 2.325, 20.172], [1.933, 4.104, 21.993], [8.652, 0.603, 23.375], [8.378, 3.848, 16.814], [4.651, 7.609, 21.8], [3.406, 0.605, 23.384], [6.067, 2.354, 22.274], [0.526, 9.557, 15.739], [2.897, 6.098, 16.982], [9.666, 0.622, 15.826], [9.903, 4.107, 21.789], [5.35, 3.29, 15.188], [9.902, 0.606, 21.793], [4.702, 2.358, 23.751], [9.96, 0.378, 17.778], [4.652, 0.609, 21.797], [0.819, 5.855, 22.275], [8.97, 7.575, 15.852], [7.324, 5.445, 16.156], [3.564, 1.506, 18.243], [9.9, 7.606, 21.79], [1.932, 7.607, 21.995], [5.89, 9.4, 20.213], [9.95, 2.358, 23.749], [7.51, 9.356, 23.799], [7.509, 5.851, 23.804], [7.823, 8.313, 14.2], [6.066, 9.355, 22.277], [9.164, 7.834, 18.733], [9.521, 4.186, 15.048], [2.259, 2.355, 23.81], [7.935, 6.946, 17.492], [5.152, 9.495, 16.758], [6.105, 5.87, 20.107], [2.26, 9.356, 23.809], [2.006, 8.354, 13.992], [3.404, 7.605, 23.386], [7.181, 0.605, 21.983], [4.652, 4.112, 21.799], [1.932, 0.605, 21.996], [5.681, 0.876, 16.624], [0.819, 2.355, 22.278], [0.698, 2.406, 20.116], [5.046, 7.617, 19.579], [1.079, 1.638, 15.66], [9.951, 9.351, 23.749], [8.655, 7.602, 23.376], [6.845, 3.979, 19.67], [7.508, 2.353, 23.798], [0.462, 7.66, 19.296], [0.536, 7.614, 15.17], [0.818, 9.354, 22.278], [4.708, 2.667, 17.007], [7.182, 4.105, 21.984], [1.356, 7.563, 17.468], [4.032, 9.255, 18.47], [3.073, 4.06, 16.859], [7.178, 7.603, 21.991], [3.404, 4.105, 23.386], [9.95, 5.852, 23.746], [8.655, 4.102, 23.374], [8.178, 10.14, 14.883], [3.465, 9.74, 15.76], [4.701, 5.856, 23.761], [8.55, 2.807, 19.557], [2.258, 5.856, 23.806], [10.191, 4.018, 19.565], [1.334, 5.775, 15.576], [0.783, 9.487, 20.03], [4.703, 9.358, 23.755], [6.064, 5.853, 22.282], [1.982, 10.266, 17.564], [5.678, 5.294, 14.851], [10.348, 3.836, 17.548], [0.594, 3.621, 13.093], [9.888, 0.785, 19.711], [6.236, 7.875, 17.875], [10.276, 0.574, 13.5], [4.132, 8.485, 14.05], [3.61, 6.524, 18.764], [8.361, 5.161, 18.578], [6.046, 8.54, 15.19], [0.976, 5.902, 11.956], [4.701, 0.574, 19.689], [4.908, 2.405, 12.481], [8.255, 2.066, 16.048], [1.134, 3.68, 15.853], [1.735, 0.028, 14.191], [6.295, 3.572, 17.796], [6.622, 1.39, 14.407]]}, "structure_after_r2SCAN": {"cell_angstrom": [10.5, 10.5, 29.0], "elements": "Si Si O O Si O Si O Si Si O O O O O O Si O O Si O O Si O O O O O Si O O O O Si O O Si Si O O Si O Si Si O O Si Si O O O O O O Si O O O O O O O Si O O Si O Si Si O O Si O O O Hf Hf O Hf Hf O Hf Hf O O O O O O Hf O O O O O O O O O Hf Hf O O O Hf Hf O O O Hf O O O O Hf O Hf O O Hf Hf O Hf Hf Hf Hf O O O O O Hf O Hf O O O O O Hf O O O Hf Ca In O O In O O In O O O O In O O In In O Ca", "tags": "1010111100011110001000011011000000011001111000111010100111000110000100011122122211121221221112212221211211121222212111221211212111222211212111221111111111111111111", "positions_angstrom": [[1.237, 4.385, 11.684], [3.743, 7.962, 6.23], [9.763, 7.526, 13.308], [6.683, 7.696, 8.125], [9.888, 6.512, 12.038], [1.223, 7.906, 9.517], [7.942, 9.742, 10.946], [2.734, 5.642, 9.336], [7.82, 4.75, 7.283], [2.595, 2.684, 7.559], [5.491, 1.182, 6.396], [0.021, 1.539, 10.949], [4.095, 6.737, 15.451], [4.984, 10.513, 13.344], [6.707, 9.739, 9.891], [7.615, 5.301, 8.801], [2.109, 6.927, 8.539], [10.08, 1.79, 8.396], [6.283, 6.585, 10.599], [6.416, 6.373, 9.009], [4.412, 10.348, 8.358], [3.906, 3.559, 7.878], [4.159, 0.345, 6.822], [8.088, 0.723, 11.59], [4.481, 7.631, 12.186], [9.396, 4.462, 7.12], [5.119, 5.073, 12.55], [4.579, 0.556, 10.754], [6.806, 7.455, 6.513], [1.114, 6.364, 7.407], [6.284, 1.548, 8.893], [2.072, 2.208, 8.996], [2.573, 7.153, 5.378], [4.028, 4.717, 8.999], [5.128, 5.672, 8.346], [0.604, 3.846, 10.273], [10.106, 8.175, 9.635], [6.64, 1.864, 7.327], [7.368, 5.939, 6.258], [6.685, 6.672, 13.39], [9.462, 1.359, 12.172], [8.955, 5.216, 12.378], [9.445, 4.006, 13.32], [9.496, 8.738, 6.585], [3.752, 9.564, 5.93], [1.523, 3.654, 6.886], [4.21, 0.919, 12.272], [0.55, 2.315, 9.628], [4.662, 3.977, 10.27], [0.493, 5.216, 5.19], [7.602, 8.758, 12.15], [6.892, 3.44, 7.05], [2.764, 4.046, 11.979], [9.544, 8.254, 8.146], [1.056, 6.641, 5.815], [9.47, 7.004, 10.561], [2.635, 0.953, 12.51], [9.449, 9.493, 10.324], [3.296, 7.754, 7.794], [2.926, 1.389, 6.669], [8.011, 1.134, 6.93], [8.67, 2.665, 12.872], [4.341, 3.845, 11.83], [10.473, 7.84, 5.633], [5.292, 7.533, 5.897], [9.605, 1.288, 6.902], [10.063, 10.273, 6.52], [5.503, 0.261, 9.496], [0.107, 3.94, 6.182], [7.954, 8.522, 6.043], [10.096, 2.412, 5.793], [5.683, 6.61, 12.091], [0.616, 6.002, 19.807], [5.872, 2.529, 19.918], [1.934, 4.332, 21.733], [8.653, 0.83, 23.114], [8.352, 3.986, 16.65], [4.652, 7.836, 21.539], [3.406, 0.833, 23.124], [6.067, 2.582, 22.014], [0.441, 9.687, 15.598], [2.797, 6.24, 16.837], [9.581, 0.747, 15.631], [9.904, 4.335, 21.528], [5.264, 3.425, 15.03], [9.903, 0.833, 21.532], [4.702, 2.586, 23.49], [9.895, 0.541, 17.578], [4.652, 0.836, 21.536], [0.82, 6.083, 22.014], [8.901, 7.736, 15.741], [7.284, 5.6, 16.021], [3.487, 1.708, 18.064], [9.901, 7.834, 21.529], [1.933, 7.834, 21.734], [5.893, 9.613, 19.952], [9.951, 2.585, 23.488], [7.511, 9.584, 23.538], [7.51, 6.078, 23.543], [7.744, 8.419, 14.101], [6.067, 9.583, 22.016], [9.054, 8.063, 18.575], [9.432, 4.325, 14.886], [2.26, 2.583, 23.55], [7.854, 7.115, 17.356], [5.06, 9.657, 16.571], [6.101, 6.104, 19.846], [2.261, 9.583, 23.549], [1.913, 8.456, 13.847], [3.405, 7.833, 23.126], [7.182, 0.832, 21.723], [4.652, 4.34, 21.539], [1.932, 0.833, 21.736], [5.61, 1.031, 16.469], [0.82, 2.582, 22.018], [0.67, 2.61, 19.864], [4.986, 7.826, 19.363], [1.017, 1.769, 15.48], [9.952, 9.579, 23.489], [8.656, 7.829, 23.115], [6.826, 4.198, 19.446], [7.509, 2.58, 23.537], [0.356, 7.88, 19.107], [0.457, 7.734, 15.059], [0.819, 9.582, 22.017], [4.656, 2.839, 16.854], [7.183, 4.333, 21.724], [1.242, 7.697, 17.269], [3.956, 9.454, 18.292], [3.024, 4.219, 16.692], [7.179, 7.83, 21.73], [3.405, 4.332, 23.125], [9.951, 6.08, 23.486], [8.655, 4.33, 23.113], [8.06, 10.272, 14.734], [3.359, 9.891, 15.602], [4.702, 6.083, 23.5], [8.528, 3.0, 19.266], [2.259, 6.083, 23.545], [10.192, 4.237, 19.328], [1.261, 5.895, 15.406], [0.762, 9.707, 19.78], [4.704, 9.585, 23.495], [6.065, 6.08, 22.022], [1.887, 10.486, 17.423], [5.609, 5.439, 14.793], [10.338, 4.004, 17.329], [0.52, 3.68, 12.994], [9.775, 1.036, 19.477], [6.155, 8.063, 17.666], [10.19, 0.632, 13.399], [4.026, 8.551, 13.927], [3.544, 6.719, 18.58], [8.369, 5.346, 18.406], [5.956, 8.634, 15.042], [0.919, 5.959, 11.881], [4.698, 0.775, 19.44], [4.855, 2.453, 12.448], [8.189, 2.214, 15.879], [1.11, 3.806, 15.641], [1.68, 0.128, 14.074], [6.242, 3.785, 17.593], [6.541, 1.536, 14.275]]}, "run_times": ["melt and quench of 2 cells with the learned potential PET-MAD, 64 runs (163 atoms): 2,152 to 5,158 s each on 4 vCPUs (AMD EPYC, Intel Xeon).", "r²SCAN relaxation, 127 runs (163 atoms): 127 to 1,056 s each on 16 vCPUs (AMD EPYC, Intel Xeon).", "HSE06 single point, 4 runs (163 atoms): 449 to 488 s each on 16 vCPUs (AMD EPYC)."]}